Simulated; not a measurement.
{"formula": "Mg14CoCrO16", "space_group": "P4/mmm", "property": "magnetic ground state among collinear orders", "method": {"name": "r²SCAN+U (U = 2.3 eV on Co and 1 eV on Cr)", "program": "dft", "known_error": "On oxides and halides with a U in our tests, it told rightly whether a magnet has a net moment or is an antiferromagnet in 158 of 184, missed measured ordered moments by 0.3 μB on average, and gave an order to 10 of 11 that really have none. Its competing phases and elements may have used any of our builds. Put on one zero, their energies agreed within 0.13 meV per atom in nine of ten, but about one magnetic run in fifty ended in another state."}, "notes": ["The moments are spins alone, and a site's is that within a sphere whose radius is about 0.4 of its atom's shortest bond.", "A label such as O1 counts that element's sites, in the structure's order.", "Moments that are too large can reverse the polarisation's sign, as they do in iron."], "caution": "Some of these results are doubtful; see the notes after them.", "values": {"magnetic_order": "ferromagnetic", "kind_of_order_is_decided_in_this_method": false, "net_moment_μB_per_formula_unit": 5.91, "magnetisation_T": 0.23, "site_moments_μB": {"Co": 2.2, "Cr": 2.84, "O1": 0.06}, "spin_polarisation_at_fermi_level_percent": -58, "list_of_orders": [{"order": "parallel spins", "energy_meV_per_magnetic_atom": 0}, {"order": "spins opposed in none of the Co–Co pairs at 4.22 Å, none of the Cr–Cr pairs at 4.22 Å and half of the Co–Cr pairs at 5.95 Å", "energy_meV_per_magnetic_atom": 0.5}, {"order": "Co opposed to Cr (spins opposed in none of the Co–Co pairs at 4.22 Å, none of the Cr–Cr pairs at 4.22 Å and all of the Co–Cr pairs at 5.95 Å)", "energy_meV_per_magnetic_atom": 0.9}, {"order": "spins opposed in all of the Co–Co pairs at 4.22 Å, all of the Cr–Cr pairs at 4.22 Å and none of the Co–Cr pairs at 5.95 Å", "energy_meV_per_magnetic_atom": 134}]}, "structure": {"cell": {"a": 8.42, "c": 4.224}, "sites": [["Mg", "2e", 0, 0.5, 0.5], ["Mg", "4k", 0.2462, 0.2462, 0.5], ["Mg", "4l", 0.2474, 0, 0], ["Mg", "4n", 0.2481, 0.5, 0], ["Co", "1b", 0, 0, 0.5], ["Cr", "1d", 0.5, 0.5, 0.5], ["O", "1a", 0, 0, 0], ["O", "1c", 0.5, 0.5, 0], ["O", "2f", 0, 0.5, 0], ["O", "4j", 0.2505, 0.2505, 0], ["O", "4m", 0.2607, 0, 0.5], ["O", "4o", 0.2558, 0.5, 0.5]], "relaxed_in": "r²SCAN+U (U = 2.3 eV on Co and 1 eV on Cr)", "starting_structure": "a calculated one from the Materials Project"}, "ground_state": {"method": "r²SCAN+U", "program": "dft", "energy_above_hull_meV_per_atom": 58}, "notes_on_the_results": {"notes": ["By their coarse meshes of k-points, the list's energies can be several meV off.", "The polarisation is averaged over about 0.1 eV, and is negative since it favours the minority spin.", "The lowest calculated mixture of competing phases rests on the fitted energy of Co, with which that metal's compounds are usually off by 0.1 eV for each of its atoms, and seldom by over 0.3. Alloys and other metal-rich compounds of Co are left out in r²SCAN+U, and one of them might lower the mixture.", "The magnetic order is undecided, since the lowest states are too close to rank with confidence. One of them has opposed spins and no net moment, and the values are for another. The pairs that O bridges at over 140° are Co–O–Co at 4.22 Å (180°); and Cr–O–Cr at 4.22 Å (180°).", "This is the lowest state found from nine collinear starts. The list's distances and energies, per Co or Cr atom, are from rougher runs with fewer k-points, on the structure relaxed from parallel spins. With the full k-points, and relaxed only where that promised a gain, the best other state lies 0.5 meV per Co or Cr atom higher. The list leaves out further states, from +22 up.", "The electrons with a U may settle in several states, and this is the lowest that a search found in this cell. The orbitals with a U have less symmetry than the starting structure, and the atoms were free to follow. A run that starts from free atoms' orbitals, with high parallel spins, ends instead in another metallic state. That lies 4 meV per atom above the lowest state that a search of the orbitals finds, with both on a starting guess that a learned potential had relaxed and DFT hadn't.", "The ground state's Fermi level lies about 1.1 eV below a gap of about 0.4 eV, with 2 holes between them for every 32 atoms. It isn't a half-metal: the minority spin has a gap of 1.42 eV, but the Fermi level lies 0.26 eV below it.", "The crystal comes out as a metal with its U, which suits insulators: a U favours moments, and an order of charges or orbitals that would open a gap can be missed."]}}